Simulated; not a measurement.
{"material": "amorphous SiO₂/largely crystalline HfO₂ with an oxide layer of 75% Be and 25% Ca", "family": "dipole layers between amorphous silica and largely crystalline hafnia", "design": {"dopant": "Be", "codopant": "Ca", "share": 25}, "added_cations_1e14_per_cm2": {"Be": 5.44, "Ca": 1.81}, "method": "Learned potentials made this structure. NEP89 quenched the two films, and PET-MAD relaxed them, and then, with every mass set to 25 u, melted the middle of the stack at 5000 K, held it at 3200 K for 4.5 ps, cooled it to 1400 K in 9 ps and then to 100 K, and relaxed it. r²SCAN at 500 eV (PAW, Γ point, dipole correction) then relaxed it for up to 12 steps, towards 0.12 eV/Å. Atoms tagged 0 stayed where the potentials put them, and those tagged 2 moved as one body. The undoped stacks' and crystalline oxides' values were calculated beforehand in the DFT code, with the same PAW files. A threshold shift is the vacuum step of a blank, which is the same stack with a layer of HfO₂, less this stack's.", "check_against_measurements": "This method missed its check: for six elements, differences between mean shifts were 0.32 V off, where 0.25 was allowed and predicting no change gives 0.44. That supports a large change's direction, and not its size. The other quantities are unchecked. No measured shift was compared for Be. No measured shift was compared for Ca.", "limits": "There is no silicon channel, gate metal or fixed charge, and the layer was put at the interface by hand. The potentials have no explicit long-range electrostatics. PET-MAD's energies favour large dipoles more than r²SCAN's do, so it probably exaggerates differences between layers. The slab's free faces can set its gap. The melt's height is fixed by an assumed volume for each oxide, which the added thickness mostly repeats.", "note": "This is one small glass. Its step scatters from glass to glass by 0.6 to 1.2 V, depending on the layer, so only the mean of many is a prediction. A state's shares are as the DFT code divides it among the atoms, and another division would give other shares.", "zero_of_the_shifts": "The blank only adds HfO₂ to HfO₂, which should shift nothing, yet its vacuum step lies 0.26 ± 0.05 V from that of the stack with no layer, for an unknown cause. So the zero of these shifts is unsure by about that much, and those from the blank were mostly more negative than the measured ones. This layer's mean shift is negative from the blank and positive from the stack with no layer, so the calculation doesn't show which way it moves a threshold.", "threshold_shift_of_all_cells_V": {"mean": -0.222, "standard_error": 0.069, "cells": 128, "mean_from_the_stack_with_no_layer": 0.042}, "r2SCAN": {"vacuum_step_hafnia_less_silica_eV": -0.736, "slab_gap_eV": 4.543, "highest_filled_state_shares": {"O": 0.95, "Si": 0.0, "Hf": 0.05, "Be": 0.0, "Ca": 0.0}, "lowest_empty_state_shares": {"O": 0.39, "Si": 0.0, "Hf": 0.61, "Be": 0.0, "Ca": 0.0}, "threshold_shift_V": -1.208, "largest_force_left_eV_per_angstrom": 0.085, "dopants": {"Be": {"effective_coordination_number": 2.93, "oxygen_bond_angstrom": 1.537, "share_of_its_oxygens_on_Si": 0.53, "share_of_its_oxygens_on_Hf": 0.53}, "Ca": {"effective_coordination_number": 4.83, "oxygen_bond_angstrom": 2.383, "share_of_its_oxygens_on_Si": 0.64, "share_of_its_oxygens_on_Hf": 0.55}}, "Si_O_Si_bridges": 41, "oxygens_on_one_Si": 14, "O_O_bonds": 0}, "structure_from_the_learned_potentials": {"cell_angstrom": [10.5, 10.5, 28.0], "elements": "O O O O O Si Si O Si Si Si Si O O O O O O Si O O O Si O Si Si O Si Si O O O O O O Si O O O O Si O O O O Si Si Si O O O Si Si Si O O O O O O O Si O O O Si O O Si Si O O Hf Hf O Hf Hf O Hf O O O O O Hf O O O O Hf O O Hf Hf Hf Hf Hf O Hf O O Hf Hf O O O O O O O O Hf O O Hf O Hf O O O O O Hf O O Hf O O O O O Hf O O O O Hf O Hf O O O Hf O O Be O O Be Be Ca Be O O Ca Be O Be O O", "tags": "1110001010101101001111000100110001011100111010110101001111011100011100002121211222111211111221211111222121112222222222212111111221222111211212221111111111111111", "positions_angstrom": [[7.31, 0.596, 9.915], [1.143, 8.043, 9.514], [8.707, 9.833, 13.257], [3.056, 2.138, 5.344], [9.836, 2.84, 7.637], [6.588, 8.017, 8.594], [1.678, 9.195, 13.703], [6.633, 6.939, 7.389], [2.723, 8.26, 9.349], [5.746, 5.693, 6.901], [7.26, 6.686, 15.393], [9.728, 3.36, 6.082], [9.245, 9.565, 10.655], [4.079, 2.623, 13.711], [7.892, 8.933, 8.439], [0.048, 3.793, 11.42], [4.562, 0.267, 6.511], [6.863, 2.815, 7.577], [6.266, 7.294, 11.68], [8.246, 2.81, 10.739], [7.138, 8.061, 14.62], [6.429, 7.351, 10.047], [1.737, 2.535, 6.178], [1.404, 1.349, 7.254], [3.181, 6.99, 6.757], [0.405, 6.626, 9.829], [0.522, 5.616, 8.586], [4.098, 9.515, 7.378], [9.801, 10.213, 12.148], [3.07, 8.439, 13.206], [2.936, 9.624, 8.53], [5.341, 8.984, 8.267], [10.031, 4.957, 6.208], [0.803, 9.67, 12.373], [1.696, 6.51, 6.356], [9.827, 2.475, 10.981], [3.497, 8.556, 10.728], [0.733, 8.306, 14.605], [3.284, 7.019, 8.392], [5.412, 4.876, 8.263], [5.022, 1.338, 13.32], [0.22, 1.771, 9.807], [5.948, 5.743, 15.363], [1.871, 3.975, 6.946], [2.851, 4.798, 15.06], [6.883, 3.196, 5.982], [0.922, 4.92, 12.19], [2.781, 3.594, 13.985], [3.531, 8.483, 6.255], [2.376, 4.273, 12.569], [0.426, 2.668, 5.222], [4.064, 9.178, 12.1], [5.512, 3.273, 8.377], [0.095, 1.511, 8.209], [9.377, 6.872, 10.136], [7.843, 7.653, 12.123], [1.243, 6.064, 11.099], [0.099, 5.437, 13.435], [6.562, 4.777, 5.852], [4.121, 0.27, 12.438], [9.774, 1.337, 12.163], [8.485, 10.196, 9.234], [9.449, 0.382, 8.112], [4.343, 6.039, 6.177], [8.344, 2.953, 5.374], [6.852, 1.961, 10.727], [5.688, 2.721, 9.893], [5.596, 8.718, 12.204], [0.892, 5.282, 7.048], [4.426, 1.811, 6.135], [4.299, 2.592, 7.558], [5.72, 2.302, 5.287], [7.419, 1.745, 22.348], [0.492, 2.598, 18.762], [2.166, 0.602, 22.767], [0.4, 7.811, 18.643], [3.919, 1.752, 22.348], [9.144, 1.608, 18.874], [9.162, 0.105, 17.478], [2.163, 5.855, 22.775], [0.416, 3.005, 20.769], [9.166, 8.295, 22.717], [5.681, 4.014, 19.145], [10.134, 0.271, 15.525], [3.918, 2.621, 18.697], [5.671, 0.601, 22.771], [2.097, 4.142, 19.011], [5.623, 6.833, 18.837], [3.234, 1.143, 17.143], [7.416, 2.72, 18.521], [0.721, 0.72, 17.738], [0.414, 5.53, 20.961], [3.914, 7.005, 22.345], [1.631, 1.158, 15.925], [9.167, 9.663, 21.239], [5.56, 5.345, 17.446], [7.294, 8.175, 18.689], [5.642, 1.562, 18.291], [9.028, 5.473, 17.432], [7.383, 6.845, 17.051], [9.164, 5.853, 22.778], [0.416, 1.748, 22.348], [5.668, 9.666, 21.242], [5.723, 0.807, 14.707], [5.666, 5.857, 22.775], [2.216, 9.409, 18.999], [5.662, 9.375, 19.157], [2.235, 1.63, 19.381], [7.419, 0.28, 20.95], [5.666, 3.044, 22.722], [9.167, 3.04, 22.731], [2.166, 9.669, 21.239], [2.163, 8.296, 22.711], [0.415, 8.256, 20.758], [7.417, 7.002, 22.347], [0.415, 0.283, 20.953], [9.166, 4.412, 21.256], [7.426, 3.003, 20.769], [5.662, 8.298, 22.717], [0.868, 3.204, 16.794], [3.917, 8.257, 20.759], [0.418, 6.016, 17.115], [2.317, 5.272, 17.272], [9.095, 6.839, 18.885], [1.523, 2.644, 14.484], [5.699, 0.175, 16.766], [7.357, 9.539, 17.145], [7.421, 8.252, 20.761], [3.915, 5.53, 20.962], [4.014, 3.978, 17.24], [3.92, 0.283, 20.955], [5.666, 4.418, 21.253], [2.168, 3.043, 22.723], [7.733, 1.482, 16.758], [9.316, 4.097, 18.94], [7.349, 4.227, 17.215], [0.414, 7.004, 22.345], [10.254, 8.767, 17.022], [3.958, 8.097, 18.501], [9.165, 0.597, 22.769], [9.092, 9.388, 19.154], [7.418, 5.529, 20.961], [2.163, 4.416, 21.252], [3.918, 3.005, 20.766], [2.255, 10.438, 14.553], [2.138, 0.373, 18.463], [5.519, 6.118, 12.373], [4.449, 9.191, 16.879], [10.479, 9.163, 15.582], [9.499, 4.966, 14.34], [8.319, 1.546, 14.521], [7.855, 8.568, 13.407], [8.678, 5.919, 15.226], [9.457, 3.506, 14.851], [4.202, 6.462, 14.184], [0.354, 3.355, 15.328], [6.298, 1.731, 12.271], [8.782, 7.919, 10.939], [3.887, 6.543, 16.957], [2.194, 6.88, 18.69]]}, "structure_after_r2SCAN": {"cell_angstrom": [10.5, 10.5, 28.0], "elements": "O O O O O Si Si O Si Si Si Si O O O O O O Si O O O Si O Si Si O Si Si O O O O O O Si O O O O Si O O O O Si Si Si O O O Si Si Si O O O O O O O Si O O O Si O O Si Si O O Hf Hf O Hf Hf O Hf O O O O O Hf O O O O Hf O O Hf Hf Hf Hf Hf O Hf O O Hf Hf O O O O O O O O Hf O O Hf O Hf O O O O O Hf O O Hf O O O O O Hf O O O O Hf O Hf O O O Hf O O Be O O Be Be Ca Be O O Ca Be O Be O O", "tags": "1110001010101101001111000100110001011100111010110101001111011100011100002121211222111211111221211111222121112222222222212111111221222111211212221111111111111111", "positions_angstrom": [[7.339, 0.579, 9.899], [1.198, 8.023, 9.591], [8.82, 9.704, 13.216], [3.056, 2.138, 5.344], [9.836, 2.84, 7.637], [6.588, 8.017, 8.594], [1.784, 9.075, 13.567], [6.633, 6.939, 7.389], [2.764, 8.258, 9.358], [5.746, 5.693, 6.901], [7.435, 6.461, 15.29], [9.728, 3.36, 6.082], [9.279, 9.512, 10.616], [4.291, 2.538, 13.684], [7.892, 8.933, 8.439], [0.138, 3.726, 11.426], [4.562, 0.267, 6.511], [6.863, 2.815, 7.577], [6.326, 7.24, 11.668], [8.321, 2.788, 10.693], [7.266, 7.864, 14.57], [6.47, 7.327, 10.031], [1.737, 2.535, 6.178], [1.404, 1.349, 7.254], [3.181, 6.99, 6.757], [0.494, 6.578, 9.867], [0.522, 5.616, 8.586], [4.098, 9.515, 7.378], [9.884, 10.135, 12.101], [3.182, 8.329, 13.092], [2.936, 9.624, 8.53], [5.341, 8.984, 8.267], [10.031, 4.957, 6.208], [0.906, 9.626, 12.263], [1.696, 6.51, 6.356], [9.887, 2.432, 10.979], [3.639, 8.553, 10.662], [0.829, 8.149, 14.412], [3.284, 7.019, 8.392], [5.412, 4.876, 8.263], [5.178, 1.228, 13.288], [0.273, 1.737, 9.796], [6.138, 5.502, 15.248], [1.871, 3.975, 6.946], [2.985, 4.662, 14.958], [6.883, 3.196, 5.982], [1.118, 4.802, 12.145], [2.957, 3.459, 13.882], [3.531, 8.483, 6.255], [2.559, 4.097, 12.443], [0.426, 2.668, 5.222], [4.185, 9.13, 12.055], [5.512, 3.273, 8.377], [0.095, 1.511, 8.209], [9.476, 6.795, 10.208], [7.907, 7.56, 12.086], [1.4, 5.955, 11.052], [0.386, 5.309, 13.448], [6.562, 4.777, 5.852], [4.231, 0.218, 12.39], [9.806, 1.258, 12.125], [8.506, 10.176, 9.23], [9.449, 0.382, 8.112], [4.343, 6.039, 6.177], [8.344, 2.953, 5.374], [6.917, 1.953, 10.701], [5.733, 2.717, 9.891], [5.717, 8.692, 12.177], [0.892, 5.282, 7.048], [4.426, 1.811, 6.135], [4.299, 2.592, 7.558], [5.72, 2.302, 5.287], [7.63, 1.476, 22.214], [0.691, 2.336, 18.653], [2.377, 0.333, 22.634], [0.586, 7.57, 18.507], [4.129, 1.483, 22.214], [9.342, 1.359, 18.763], [9.358, -0.13, 17.367], [2.374, 5.587, 22.642], [0.626, 2.736, 20.635], [9.377, 8.026, 22.583], [5.875, 3.763, 19.006], [10.306, 0.088, 15.417], [4.104, 2.379, 18.566], [5.882, 0.333, 22.637], [2.298, 3.886, 18.875], [5.814, 6.587, 18.708], [3.425, 0.899, 17.03], [7.611, 2.475, 18.405], [0.926, 0.476, 17.635], [0.624, 5.262, 20.827], [4.124, 6.737, 22.212], [1.808, 0.981, 15.838], [9.377, 9.394, 21.105], [5.755, 5.093, 17.324], [7.496, 7.922, 18.563], [5.836, 1.317, 18.197], [9.223, 5.223, 17.318], [7.571, 6.59, 16.943], [9.374, 5.585, 22.645], [0.626, 1.479, 22.215], [5.878, 9.398, 21.109], [5.874, 0.636, 14.642], [5.876, 5.589, 22.641], [2.445, 9.174, 18.862], [5.859, 9.137, 18.999], [2.442, 1.381, 19.268], [7.629, 0.011, 20.817], [5.876, 2.775, 22.589], [9.378, 2.771, 22.597], [2.376, 9.4, 21.105], [2.374, 8.028, 22.578], [0.626, 7.988, 20.625], [7.627, 6.734, 22.214], [0.626, 0.015, 20.819], [9.376, 4.144, 21.122], [7.636, 2.734, 20.636], [5.873, 8.029, 22.584], [1.043, 2.951, 16.665], [4.128, 7.989, 20.626], [0.602, 5.764, 16.982], [2.506, 5.043, 17.156], [9.29, 6.592, 18.755], [1.73, 2.467, 14.361], [5.898, -0.079, 16.699], [7.573, 9.291, 17.028], [7.632, 7.983, 20.627], [4.126, 5.261, 20.829], [4.2, 3.739, 17.098], [4.13, 0.015, 20.821], [5.877, 4.149, 21.119], [2.379, 2.774, 22.589], [7.912, 1.245, 16.662], [9.514, 3.848, 18.817], [7.548, 3.976, 17.09], [0.625, 6.736, 22.211], [10.484, 8.547, 16.88], [4.153, 7.856, 18.363], [9.376, 0.328, 22.635], [9.313, 9.126, 19.018], [7.629, 5.261, 20.828], [2.374, 4.147, 21.118], [4.129, 2.736, 20.632], [2.393, 10.27, 14.45], [2.358, 0.14, 18.328], [5.533, 6.094, 12.354], [4.656, 8.922, 16.715], [10.637, 8.985, 15.447], [9.725, 4.803, 14.254], [8.46, 1.412, 14.465], [7.964, 8.44, 13.378], [8.858, 5.73, 15.1], [9.667, 3.334, 14.728], [4.344, 6.43, 14.278], [0.565, 3.166, 15.194], [6.43, 1.662, 12.245], [8.816, 7.869, 10.904], [4.086, 6.311, 16.817], [2.388, 6.639, 18.55]]}, "run_times": ["melt and quench of 2 cells with the learned potential PET-MAD, 64 runs (160 atoms): 3,147 to 11,234 s each on 4 vCPUs (AMD EPYC, Intel Xeon).", "r²SCAN relaxation, 128 runs (160 atoms): 100 to 1,109 s each on 16 vCPUs (AMD EPYC, Intel Xeon).", "HSE06 single point, 4 runs (160 atoms): 388 to 697 s each on 16 vCPUs (AMD EPYC, Intel Xeon)."]}